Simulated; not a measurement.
{"material": "amorphous Tm₀.₉Zn₀.₁O₁.₄₅ on Ge", "family": "amorphous insulators on silicon, germanium and other cubic channels", "design": {"channel": "Ge", "host": "Tm", "guest": "Zn", "share": 0.1, "nitrogen": 0}, "what": "one periodic stack of amorphous Tm₀.₉Zn₀.₁O₁.₄₅ and Ge(001), with two interfaces", "formula": "Tm46Zn5Ge88O90", "method": "A stack is periodic, with two abrupt interfaces on Ge(001), and has no native oxide, interlayer, hydrogen or fixed charge. The insulator has just enough extra anions to take the electrons of the faces' cut bonds. The insulator was melted and quenched between the faces by the learned potential PET-MAD, with every mass set to 25 u, under restraints that keep the channel whole, its back bonds free of anions, the anions apart and the film unpolarised. Then r²SCAN relaxed it for up to about eight steps at one k-point, with the channel's inner planes held, and lined up the two sides by the potentials at their atoms. The insulator's edges are medians over 6 cells of the glass alone, which PET-MAD quenched and r²SCAN relaxed. They are from PBE0 with 1/ε∞ of exact exchange, in one snapshot of PET-MAD's zero-point and 300 K vibrations. The channel's edges are HSE06's at r²SCAN's lattice, with the valence edge raised as spin–orbit coupling raises r²SCAN's. The code is our DFT code, but for the channel's lattice and spin–orbit shift and the glass's ε∞, which are VASP's.", "check_against_measurements": {"summary": "This method failed its check, against internal photoemission from one group on 12 channels and photoemission from seven groups on silicon. Between channels, a change in the insulator's conduction edge over the channel's valence edge was 0.68 eV off (root mean square), where 0.5 was allowed and predicting no change gives 0.70. A change of insulator was 0.69 eV off for electrons, against 0.64, and 0.87 for holes, against 0.92. Without silica, both were about twice as far off as predicting no change. Against internal photoemission, the conduction edges of insulators other than silica lay 0.5 eV too low on silicon, on average, and 0.5 eV too high on germanium. Barriers for holes were 0.7 eV too high on average, and Al₂O₃'s and HfO₂'s on silicon 0.9 to 2.3 eV too high. Nine of the alloy channels weren't compared, SiGe among them. The channel's gap, which the barrier for electrons subtracts, is unchecked, as are the density, the permittivity and the bonds.", "properties": {}}, "known_limit": "Where our DFT code holds a lanthanide's 4f shell in the core, it uses pslibrary's PAW files with an added f projector. That projector was set by agreement with VASP, so a repeat in VASP isn't wholly independent.", "caveats": ["The potential feels no long-range field, and it sets where the ions near the interface end up, and so the interface's dipole. Melting eight pairs again in r²SCAN moved their mean barriers by up to 0.7 eV, and the standard errors leave that out.", "A stack has a gap if r²SCAN gives it over 0.3 eV at its one k-point. The others are averaged in, and the mean is unsound if they are the majority.", "The learned potential treated Tm as Lu. DFT has Tm with its 4f shell in the core, so the edges leave out any 4f levels.", "By our own rule, a cell is partly crystallised if its cations' strongest Bragg peak is over half a perfect crystal's. Glassy ones have 0.15 to 0.4 of it, and some lie between.", "The hybrid's gaps of these glasses can miss those of real films by about 2 eV either way. Silica's is 9.9 eV against a measured 8.9 (Afanas'ev and Stesmans, 2000)."], "this_stack": {"electron_barrier_ev": 2.542, "hole_barrier_ev": 2.217, "r2scan_gap_at_one_k_point_ev": 0.996}, "mean_of_all_stacks": {"electron_barrier_ev": 2.531, "hole_barrier_ev": 2.23, "percent_with_a_gap": 90.0}, "partly_crystallised": false, "strongest_bragg_peak_of_the_cations": 0.3, "mean_atom_of_the_channel_faces": {"bonds_to_insulator_anions": 2.125, "bonds_to_insulator_cations": 0.062, "bonds_along_the_face": 0.0, "share_with_under_four_bonds": 0.0}, "largest_force_left_ev_angstrom": 0.086, "quench_ps": 14.1, "structure_from_learned_potential": {"lattice_angstrom": [[11.361, 0.0, 0.0], [0.0, 11.361, 0.0], [0.0, 0.0, 31.574]], "sites_fractional": [["Ge", 0.9662, 0.9767, 0.4465], ["Ge", 0.2604, 0.2615, 0.4525], ["Ge", 0.9794, 0.4787, 0.4427], ["Ge", 0.2629, 0.7718, 0.4462], ["Ge", 0.4914, 0.9737, 0.4504], ["Ge", 0.7629, 0.2652, 0.4522], ["Ge", 0.4672, 0.4909, 0.4461], ["Ge", 0.7704, 0.7516, 0.4543], ["Ge", 0.1241, 0.3635, 0.4037], ["Ge", 0.3764, 0.12, 0.4088], ["Ge", 0.117, 0.8763, 0.4039], ["Ge", 0.3646, 0.6273, 0.4009], ["Ge", 0.6213, 0.3774, 0.4081], ["Ge", 0.8614, 0.122, 0.4037], ["Ge", 0.624, 0.857, 0.4068], ["Ge", 0.8744, 0.6273, 0.4026], ["Ge", 0.9948, 0.2429, 0.3599], ["Ge", 0.248, 0.0027, 0.3614], ["Ge", 0.0009, 0.7484, 0.3587], ["Ge", 0.2423, 0.4957, 0.359], ["Ge", 0.4994, 0.2478, 0.3624], ["Ge", 0.74, 0.9929, 0.3606], ["Ge", 0.4989, 0.7459, 0.359], ["Ge", 0.7455, 0.5, 0.3607], ["Ge", 0.125, 0.125, 0.3148], ["Ge", 0.375, 0.375, 0.3148], ["Ge", 0.125, 0.625, 0.3148], ["Ge", 0.375, 0.875, 0.3148], ["Ge", 0.625, 0.125, 0.3148], ["Ge", 0.875, 0.375, 0.3148], ["Ge", 0.625, 0.625, 0.3148], ["Ge", 0.875, 0.875, 0.3148], ["Ge", 0.0, 0.0, 0.2699], ["Ge", 0.25, 0.25, 0.2699], ["Ge", 0.0, 0.5, 0.2699], ["Ge", 0.25, 0.75, 0.2699], ["Ge", 0.5, 0.0, 0.2699], ["Ge", 0.75, 0.25, 0.2699], ["Ge", 0.5, 0.5, 0.2699], ["Ge", 0.75, 0.75, 0.2699], ["Ge", 0.125, 0.375, 0.2249], ["Ge", 0.375, 0.125, 0.2249], ["Ge", 0.125, 0.875, 0.2249], ["Ge", 0.375, 0.625, 0.2249], ["Ge", 0.625, 0.375, 0.2249], ["Ge", 0.875, 0.125, 0.2249], ["Ge", 0.625, 0.875, 0.2249], ["Ge", 0.875, 0.625, 0.2249], ["Ge", 0.0, 0.25, 0.1799], ["Ge", 0.25, 0.0, 0.1799], ["Ge", 0.0, 0.75, 0.1799], ["Ge", 0.25, 0.5, 0.1799], ["Ge", 0.5, 0.25, 0.1799], ["Ge", 0.75, 0.0, 0.1799], ["Ge", 0.5, 0.75, 0.1799], ["Ge", 0.75, 0.5, 0.1799], ["Ge", 0.125, 0.125, 0.1349], ["Ge", 0.375, 0.375, 0.1349], ["Ge", 0.125, 0.625, 0.1349], ["Ge", 0.375, 0.875, 0.1349], ["Ge", 0.625, 0.125, 0.1349], ["Ge", 0.875, 0.375, 0.1349], ["Ge", 0.625, 0.625, 0.1349], ["Ge", 0.875, 0.875, 0.1349], ["Ge", 0.0037, 0.0011, 0.0879], ["Ge", 0.2421, 0.2569, 0.0884], ["Ge", 0.0035, 0.4988, 0.0885], ["Ge", 0.2502, 0.7468, 0.0892], ["Ge", 0.4965, 0.0059, 0.089], ["Ge", 0.757, 0.2443, 0.0894], ["Ge", 0.5006, 0.5036, 0.0882], ["Ge", 0.746, 0.7534, 0.0893], ["Ge", 0.1198, 0.3736, 0.0385], ["Ge", 0.3732, 0.1376, 0.0442], ["Ge", 0.1466, 0.8888, 0.0443], ["Ge", 0.3711, 0.6224, 0.0406], ["Ge", 0.635, 0.3752, 0.048], ["Ge", 0.8898, 0.1376, 0.04], ["Ge", 0.6257, 0.887, 0.0442], ["Ge", 0.8705, 0.6228, 0.0462], ["Ge", 0.9711, 0.2883, 0.9834], ["Ge", 0.2906, 0.0448, 0.9808], ["Ge", 0.9962, 0.7634, 0.0099], ["Ge", 0.2772, 0.4696, 0.9914], ["Ge", 0.5037, 0.2674, 0.0017], ["Ge", 0.7782, 0.9877, 0.9991], ["Ge", 0.4785, 0.7815, 0.0022], ["Ge", 0.7582, 0.4915, 0.9997], ["O", 0.4557, 0.7681, 0.5622], ["Tm", 0.9535, 0.2269, 0.7085], ["Tm", 0.4569, 0.5286, 0.7289], ["Tm", 0.1476, 0.9881, 0.7266], ["O", 0.1361, 0.9284, 0.6609], ["O", 0.2679, 0.7969, 0.9073], ["O", 0.0442, 0.7465, 0.9527], ["O", 0.5446, 0.5526, 0.8784], ["Tm", 0.6828, 0.9307, 0.8498], ["Tm", 0.0936, 0.3629, 0.6111], ["O", 0.6926, 0.8861, 0.6411], ["O", 0.6657, 0.3086, 0.6167], ["O", 0.511, 0.7267, 0.7336], ["O", 0.202, 0.7504, 0.5829], ["O", 0.9944, 0.4084, 0.7294], ["Tm", 0.8399, 0.533, 0.7352], ["O", 0.1354, 0.7888, 0.7409], ["O", 0.9052, 0.0959, 0.5647], ["O", 0.8815, 0.222, 0.9378], ["O", 0.9939, 0.5907, 0.7828], ["O", 0.0292, 0.0565, 0.4868], ["O", 0.5827, 0.2385, 0.9541], ["O", 0.3308, 0.9511, 0.7322], ["O", 0.5855, 0.3022, 0.8025], ["Tm", 0.406, 0.9691, 0.7925], ["O", 0.4704, 0.5561, 0.4963], ["Tm", 0.7124, 0.1628, 0.9082], ["O", 0.5897, 0.9418, 0.7914], ["O", 0.3624, 0.8856, 0.9822], ["Tm", 0.7413, 0.2133, 0.7868], ["O", 0.1883, 0.4849, 0.5658], ["O", 0.2306, 0.6683, 0.6648], ["Tm", 0.3998, 0.1524, 0.8772], ["O", 0.2109, 0.1851, 0.8766], ["Tm", 0.1, 0.6335, 0.5417], ["O", 0.7641, 0.1447, 0.7253], ["Tm", 0.1851, 0.9043, 0.8547], ["O", 0.8073, 0.3933, 0.7862], ["O", 0.7827, 0.0931, 0.8409], ["O", 0.8829, 0.8656, 0.9911], ["O", 0.3726, 0.154, 0.8058], ["O", 0.9445, 0.3216, 0.6481], ["O", 0.0093, 0.9852, 0.8754], ["O", 0.8763, 0.3728, 0.4677], ["O", 0.4181, 0.2764, 0.556], ["O", 0.1367, 0.0165, 0.7989], ["Tm", 0.667, 0.7803, 0.7695], ["Tm", 0.6629, 0.4682, 0.8253], ["O", 0.7634, 0.7963, 0.715], ["O", 0.6687, 0.6493, 0.6094], ["O", 0.5433, 0.7655, 0.9517], ["Tm", 0.9202, 0.8814, 0.9218], ["O", 0.6942, 0.3403, 0.884], ["O", 0.0675, 0.7522, 0.8498], ["O", 0.7312, 0.2132, 0.5033], ["O", 0.0954, 0.2956, 0.9484], ["Tm", 0.0476, 0.1542, 0.9055], ["Zn", 0.9622, 0.7874, 0.7276], ["Tm", 0.5459, 0.9258, 0.5955], ["O", 0.9292, 0.631, 0.5706], ["O", 0.7902, 0.5571, 0.8712], ["O", 0.3694, 0.8771, 0.4704], ["O", 0.3544, 0.9766, 0.8593], ["Tm", 0.5346, 0.4045, 0.9178], ["Tm", 0.31, 0.8529, 0.5402], ["O", 0.0122, 0.5412, 0.4918], ["Tm", 0.352, 0.4371, 0.5374], ["Tm", 0.3319, 0.7761, 0.7109], ["Tm", 0.7918, 0.9834, 0.6939], ["Tm", 0.1295, 0.5422, 0.7055], ["Tm", 0.8062, 0.7748, 0.5952], ["O", 0.8253, 0.8517, 0.8064], ["O", 0.4908, 0.5261, 0.7963], ["O", 0.7752, 0.0015, 0.9425], ["Tm", 0.8295, 0.2247, 0.6102], ["O", 0.2075, 0.7291, 0.4957], ["O", 0.4717, 0.574, 0.664], ["O", 0.7381, 0.6537, 0.4959], ["O", 0.1379, 0.1845, 0.5855], ["O", 0.6906, 0.8538, 0.5529], ["O", 0.7967, 0.7936, 0.8882], ["Tm", 0.4033, 0.3394, 0.799], ["O", 0.3679, 0.0041, 0.5701], ["O", 0.3597, 0.3829, 0.4653], ["O", 0.6456, 0.0917, 0.5769], ["O", 0.1352, 0.1709, 0.7067], ["O", 0.4599, 0.5259, 0.5815], ["O", 0.8866, 0.4267, 0.9728], ["Tm", 0.1683, 0.6707, 0.7947], ["Tm", 0.8812, 0.409, 0.9002], ["Tm", 0.445, 0.8983, 0.9116], ["O", 0.2554, 0.5698, 0.8503], ["O", 0.6689, 0.5266, 0.9558], ["O", 0.3102, 0.7946, 0.8102], ["Tm", 0.6131, 0.7268, 0.6731], ["O", 0.1905, 0.4094, 0.665], ["O", 0.9392, 0.3441, 0.5619], ["Tm", 0.6112, 0.4818, 0.6312], ["O", 0.3819, 0.3559, 0.7318], ["O", 0.8548, 0.8819, 0.4733], ["O", 0.5776, 0.0208, 0.4914], ["O", 0.1546, 0.0144, 0.9533], ["Tm", 0.7454, 0.0203, 0.5276], ["O", 0.1913, 0.3448, 0.8086], ["O", 0.9774, 0.6556, 0.6872], ["O", 0.2821, 0.5957, 0.7445], ["O", 0.4493, 0.8109, 0.6492], ["O", 0.5493, 0.7889, 0.8649], ["O", 0.8993, 0.0929, 0.6549], ["O", 0.5707, 0.0447, 0.887], ["Tm", 0.8506, 0.4918, 0.533], ["Zn", 0.1958, 0.172, 0.8123], ["Tm", 0.8883, 0.6796, 0.8331], ["O", 0.7432, 0.6199, 0.7886], ["Tm", 0.1469, 0.6423, 0.9017], ["O", 0.9492, 0.1939, 0.7793], ["Tm", 0.0857, 0.7635, 0.64], ["O", 0.207, 0.2419, 0.504], ["O", 0.3967, 0.3438, 0.8747], ["O", 0.9624, 0.8675, 0.6051], ["Tm", 0.5872, 0.634, 0.5431], ["Tm", 0.6612, 0.6708, 0.9082], ["O", 0.387, 0.0787, 0.9398], ["O", 0.6858, 0.5364, 0.6938], ["Zn", 0.1939, 0.8427, 0.9613], ["O", 0.9896, 0.2896, 0.8627], ["Tm", 0.1947, 0.3834, 0.879], ["Tm", 0.0262, 0.2015, 0.5286], ["Zn", 0.2483, 0.2919, 0.7061], ["Tm", 0.9997, 0.3709, 0.7988], ["Tm", 0.9403, 0.0145, 0.8049], ["Tm", 0.3662, 0.6629, 0.6169], ["O", 0.9492, 0.9586, 0.7345], ["O", 0.2412, 0.5115, 0.9394], ["O", 0.4094, 0.3809, 0.9768], ["O", 0.0331, 0.5091, 0.8799], ["Tm", 0.0355, 0.0324, 0.617], ["Zn", 0.3028, 0.1555, 0.563], ["Tm", 0.6017, 0.2674, 0.5556], ["Tm", 0.4215, 0.6517, 0.8399], ["O", 0.6739, 0.4546, 0.5481]]}, "structure_after_r2scan": {"lattice_angstrom": [[11.361, 0.0, 0.0], [0.0, 11.361, 0.0], [0.0, 0.0, 31.574]], "sites_fractional": [["Ge", 0.97, 0.9746, 0.4467], ["Ge", 0.266, 0.2616, 0.4519], ["Ge", 0.9841, 0.4781, 0.443], ["Ge", 0.2667, 0.7711, 0.4461], ["Ge", 0.4944, 0.9737, 0.4501], ["Ge", 0.7682, 0.2645, 0.4517], ["Ge", 0.4708, 0.4906, 0.4462], ["Ge", 0.7742, 0.7499, 0.454], ["Ge", 0.1273, 0.363, 0.4042], ["Ge", 0.3799, 0.1198, 0.4087], ["Ge", 0.12, 0.8745, 0.4041], ["Ge", 0.3685, 0.6265, 0.4011], ["Ge", 0.6243, 0.3768, 0.4087], ["Ge", 0.8654, 0.1201, 0.404], ["Ge", 0.6257, 0.8562, 0.4071], ["Ge", 0.8777, 0.6253, 0.4027], ["Ge", 0.9962, 0.2438, 0.3596], ["Ge", 0.2492, 0.0031, 0.361], ["Ge", 0.0021, 0.7485, 0.3583], ["Ge", 0.2438, 0.4966, 0.3589], ["Ge", 0.5006, 0.2491, 0.3619], ["Ge", 0.7413, 0.9928, 0.3604], ["Ge", 0.5001, 0.7467, 0.3584], ["Ge", 0.7465, 0.5003, 0.3604], ["Ge", 0.125, 0.125, 0.3148], ["Ge", 0.375, 0.375, 0.3148], ["Ge", 0.125, 0.625, 0.3148], ["Ge", 0.375, 0.875, 0.3148], ["Ge", 0.625, 0.125, 0.3148], ["Ge", 0.875, 0.375, 0.3148], ["Ge", 0.625, 0.625, 0.3148], ["Ge", 0.875, 0.875, 0.3148], ["Ge", 0.0, 0.0, 0.2699], ["Ge", 0.25, 0.25, 0.2699], ["Ge", 0.0, 0.5, 0.2699], ["Ge", 0.25, 0.75, 0.2699], ["Ge", 0.5, 0.0, 0.2699], ["Ge", 0.75, 0.25, 0.2699], ["Ge", 0.5, 0.5, 0.2699], ["Ge", 0.75, 0.75, 0.2699], ["Ge", 0.125, 0.375, 0.2249], ["Ge", 0.375, 0.125, 0.2249], ["Ge", 0.125, 0.875, 0.2249], ["Ge", 0.375, 0.625, 0.2249], ["Ge", 0.625, 0.375, 0.2249], ["Ge", 0.875, 0.125, 0.2249], ["Ge", 0.625, 0.875, 0.2249], ["Ge", 0.875, 0.625, 0.2249], ["Ge", 0.0, 0.25, 0.1799], ["Ge", 0.25, 0.0, 0.1799], ["Ge", 0.0, 0.75, 0.1799], ["Ge", 0.25, 0.5, 0.1799], ["Ge", 0.5, 0.25, 0.1799], ["Ge", 0.75, 0.0, 0.1799], ["Ge", 0.5, 0.75, 0.1799], ["Ge", 0.75, 0.5, 0.1799], ["Ge", 0.125, 0.125, 0.1349], ["Ge", 0.375, 0.375, 0.1349], ["Ge", 0.125, 0.625, 0.1349], ["Ge", 0.375, 0.875, 0.1349], ["Ge", 0.625, 0.125, 0.1349], ["Ge", 0.875, 0.375, 0.1349], ["Ge", 0.625, 0.625, 0.1349], ["Ge", 0.875, 0.875, 0.1349], ["Ge", 0.0025, 0.0016, 0.089], ["Ge", 0.2434, 0.2554, 0.0892], ["Ge", 0.0044, 0.4982, 0.0894], ["Ge", 0.2503, 0.7473, 0.0899], ["Ge", 0.4987, 0.0039, 0.0901], ["Ge", 0.7575, 0.2433, 0.0906], ["Ge", 0.5017, 0.5019, 0.0894], ["Ge", 0.7476, 0.7529, 0.0903], ["Ge", 0.1226, 0.3738, 0.0398], ["Ge", 0.3756, 0.1354, 0.0459], ["Ge", 0.148, 0.8927, 0.0462], ["Ge", 0.3732, 0.6211, 0.0423], ["Ge", 0.6359, 0.3737, 0.0492], ["Ge", 0.8901, 0.1378, 0.041], ["Ge", 0.6269, 0.8849, 0.0454], ["Ge", 0.8729, 0.6237, 0.0473], ["Ge", 0.978, 0.2888, 0.9853], ["Ge", 0.2929, 0.0363, 0.9848], ["Ge", 0.0001, 0.7661, 0.0131], ["Ge", 0.2807, 0.4692, 0.9943], ["Ge", 0.5053, 0.2647, 0.0034], ["Ge", 0.7811, 0.9856, 0.0018], ["Ge", 0.4817, 0.7769, 0.0049], ["Ge", 0.7611, 0.4897, 0.0025], ["O", 0.4603, 0.7703, 0.563], ["Tm", 0.9601, 0.2244, 0.7097], ["Tm", 0.4726, 0.525, 0.7293], ["Tm", 0.1541, 0.9859, 0.7279], ["O", 0.1387, 0.9286, 0.6623], ["O", 0.2744, 0.7968, 0.9089], ["O", 0.0497, 0.7462, 0.9567], ["O", 0.5505, 0.5529, 0.8808], ["Tm", 0.6891, 0.9294, 0.8521], ["Tm", 0.0989, 0.3616, 0.6114], ["O", 0.6998, 0.8841, 0.6418], ["O", 0.6676, 0.3049, 0.617], ["O", 0.5194, 0.7241, 0.7349], ["O", 0.2069, 0.7516, 0.5835], ["O", 0.9993, 0.4061, 0.7308], ["Tm", 0.846, 0.532, 0.7365], ["O", 0.1404, 0.7866, 0.7422], ["O", 0.9089, 0.0948, 0.5646], ["O", 0.8877, 0.2197, 0.9421], ["O", 0.0012, 0.5867, 0.7851], ["O", 0.031, 0.0495, 0.4885], ["O", 0.5839, 0.2365, 0.956], ["O", 0.3368, 0.9479, 0.7339], ["O", 0.5915, 0.3002, 0.807], ["Tm", 0.4124, 0.9683, 0.7943], ["O", 0.476, 0.5576, 0.4961], ["Tm", 0.7186, 0.1625, 0.9095], ["O", 0.5963, 0.9394, 0.7937], ["O", 0.3629, 0.8779, 0.9858], ["Tm", 0.7467, 0.2121, 0.7881], ["O", 0.1924, 0.4861, 0.5664], ["O", 0.2364, 0.666, 0.6659], ["Tm", 0.4069, 0.1505, 0.8806], ["O", 0.2163, 0.1836, 0.8795], ["Tm", 0.1031, 0.6352, 0.5425], ["O", 0.7694, 0.1432, 0.7261], ["Tm", 0.1912, 0.9046, 0.8557], ["O", 0.8124, 0.3925, 0.788], ["O", 0.7884, 0.0935, 0.8441], ["O", 0.886, 0.8649, 0.9945], ["O", 0.3793, 0.1538, 0.8091], ["O", 0.9514, 0.318, 0.6486], ["O", 0.0145, 0.9842, 0.8777], ["O", 0.8817, 0.3707, 0.4681], ["O", 0.4211, 0.2773, 0.556], ["O", 0.1428, 0.0165, 0.8006], ["Tm", 0.6756, 0.7783, 0.7708], ["Tm", 0.67, 0.467, 0.8278], ["O", 0.7739, 0.7921, 0.7162], ["O", 0.6743, 0.6482, 0.6098], ["O", 0.547, 0.7616, 0.9549], ["Tm", 0.926, 0.8825, 0.9246], ["O", 0.6999, 0.3423, 0.8883], ["O", 0.0751, 0.7507, 0.8517], ["O", 0.7354, 0.2113, 0.5026], ["O", 0.0995, 0.3018, 0.9491], ["Tm", 0.0522, 0.1538, 0.9071], ["Zn", 0.9671, 0.7863, 0.7291], ["Tm", 0.5509, 0.9249, 0.5966], ["O", 0.9322, 0.627, 0.5712], ["O", 0.7972, 0.5576, 0.8743], ["O", 0.3714, 0.8785, 0.4697], ["O", 0.3614, 0.9753, 0.8617], ["Tm", 0.5388, 0.4057, 0.9204], ["Tm", 0.3142, 0.8542, 0.54], ["O", 0.0165, 0.5407, 0.492], ["Tm", 0.3565, 0.4397, 0.5375], ["Tm", 0.3408, 0.7725, 0.7122], ["Tm", 0.7987, 0.9824, 0.6947], ["Tm", 0.1384, 0.5386, 0.7069], ["Tm", 0.8123, 0.7745, 0.5953], ["O", 0.8311, 0.8518, 0.8089], ["O", 0.4996, 0.5238, 0.7981], ["O", 0.7793, 0.001, 0.9457], ["Tm", 0.8339, 0.223, 0.6107], ["O", 0.212, 0.7281, 0.4957], ["O", 0.4765, 0.5743, 0.6645], ["O", 0.7443, 0.653, 0.4961], ["O", 0.1409, 0.1847, 0.5846], ["O", 0.6936, 0.8516, 0.5532], ["O", 0.8039, 0.7938, 0.8908], ["Tm", 0.4088, 0.3402, 0.8016], ["O", 0.3718, 0.0054, 0.5707], ["O", 0.3638, 0.3828, 0.4658], ["O", 0.6512, 0.0896, 0.5764], ["O", 0.142, 0.1696, 0.709], ["O", 0.465, 0.5269, 0.5815], ["O", 0.8902, 0.4261, 0.9765], ["Tm", 0.1757, 0.6685, 0.7957], ["Tm", 0.8886, 0.4097, 0.9032], ["Tm", 0.4502, 0.8962, 0.9142], ["O", 0.2645, 0.57, 0.853], ["O", 0.6721, 0.528, 0.9593], ["O", 0.3159, 0.7949, 0.8117], ["Tm", 0.6205, 0.7249, 0.6737], ["O", 0.1969, 0.4046, 0.6658], ["O", 0.941, 0.3419, 0.5628], ["Tm", 0.614, 0.4796, 0.6306], ["O", 0.3889, 0.3546, 0.7339], ["O", 0.8558, 0.8816, 0.4728], ["O", 0.5785, 0.0183, 0.4921], ["O", 0.1556, 0.0132, 0.957], ["Tm", 0.75, 0.0176, 0.5269], ["O", 0.1976, 0.3444, 0.8118], ["O", 0.9837, 0.6513, 0.6892], ["O", 0.2919, 0.5941, 0.746], ["O", 0.4567, 0.8098, 0.6503], ["O", 0.556, 0.7885, 0.8685], ["O", 0.9063, 0.0901, 0.6557], ["O", 0.5766, 0.0433, 0.8908], ["Tm", 0.8543, 0.4888, 0.533], ["Zn", 0.2039, 0.1715, 0.8145], ["Tm", 0.8955, 0.679, 0.8352], ["O", 0.7518, 0.619, 0.7908], ["Tm", 0.1537, 0.6421, 0.9029], ["O", 0.9516, 0.1937, 0.781], ["Tm", 0.0912, 0.7619, 0.6421], ["O", 0.2112, 0.2365, 0.503], ["O", 0.4012, 0.3431, 0.878], ["O", 0.9707, 0.8648, 0.6046], ["Tm", 0.5931, 0.6371, 0.5433], ["Tm", 0.6676, 0.6707, 0.9105], ["O", 0.3889, 0.0729, 0.9438], ["O", 0.6864, 0.5327, 0.6962], ["Zn", 0.1984, 0.8397, 0.9611], ["O", 0.9915, 0.2883, 0.865], ["Tm", 0.2015, 0.3821, 0.8818], ["Tm", 0.0271, 0.2011, 0.5278], ["Zn", 0.2571, 0.2891, 0.707], ["Tm", 0.0052, 0.3705, 0.8006], ["Tm", 0.9465, 0.0149, 0.8066], ["Tm", 0.3713, 0.6638, 0.6174], ["O", 0.9545, 0.96, 0.7367], ["O", 0.2458, 0.5135, 0.9429], ["O", 0.4115, 0.3804, 0.9801], ["O", 0.0403, 0.5079, 0.8824], ["Tm", 0.0421, 0.0306, 0.6167], ["Zn", 0.3053, 0.1559, 0.5613], ["Tm", 0.6052, 0.2657, 0.5554], ["Tm", 0.4295, 0.6522, 0.8408], ["O", 0.6772, 0.4544, 0.5491]]}, "definitions": "The barrier for holes is the channel's valence edge less the insulator's, and that for electrons is the insulator's conduction edge less the channel's. By our own rule, the glass's valence edge passes over one filled level for every 20 anions, which in oxides usually puts it 0.2 to 0.7 eV under the highest, and with nitrogen can put it further. Its conduction edge passes over up to as many empty levels that are spread over fewer than ten atoms.", "run_times": ["r²SCAN and HSE06 on the channel's crystal in our DFT code (8 atoms): 44 s on 16 vCPUs (Intel Xeon).", "melt, quench and vibrations of the glass with PET-MAD, 6 runs (98 atoms): 1,172 to 2,228 s each on 4 vCPUs (AMD EPYC, Intel Xeon).", "r²SCAN relaxation of the glass in our DFT code, 6 runs (98 atoms): 175 to 570 s each on 16 vCPUs (AMD EPYC, Intel Xeon).", "levels of the glass in our DFT code, once with HSE06 and twice with dielectric-dependent PBE0, 6 runs (98 atoms): 226 to 388 s each on 16 vCPUs (AMD EPYC, Intel Xeon).", "melt and quench of the insulator on the channel with PET-MAD, 10 runs (229 atoms): 565 to 1,165 s each on 16 vCPUs (AMD EPYC, Intel Xeon).", "r²SCAN relaxation of the stack in our DFT code, 10 runs (229 atoms): 271 to 561 s each on 16 vCPUs (AMD EPYC, Intel Xeon)."]}